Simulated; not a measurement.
{"formula": "Gd2YMg3Rh2Cu", "space_group": "Amm2", "property": "Mössbauer parameters", "of": {"nucleus": "155Gd"}, "method": {"name": "r²SCAN", "program": "dft", "known_error": "In our tests its isomer shifts missed 17 measured ones by 0.02 mm/s on average, of a range of 0.7."}, "notes": ["The parameters are for atoms at rest. Velocities are for the γ ray of 86.5 keV. The coupling is eQVzz, for the ground level's tabulated quadrupole moment Q of +1270 mb (Stone, IAEA, INDC(NDS)-0833, 2021).", "The isomer shift is against a source in SmPd₃, from the density at the nucleus by a straight line that is fitted to the measured shifts of 17 sites. Thirteen of those sites are in closely related silicides, and none is in an oxide. In our tests on three metals, Vzz was 0.4 to 1.6 times the measured one.", "Spin–orbit coupling is left out, which can move the gradients at and beside Gd. In our tests it moved some heavy elements' by next to nothing, and Bi's in Bi₂Se₃ by over half.", "The gradients are those of the magnetic state, whose order, uneven filling of the orbitals or slight distortion can give a site a gradient or an asymmetry that the structure's symmetry forbids.", "The remaining notes are on the crystal's structure and ground state.", "r²SCAN can choose the wrong magnetic order in a metal."], "structure": {"cell": {"a": 3.97, "b": 12.848, "c": 7.376}, "sites": [["Gd", "4d", 0, 0.2088, 0], ["Y", "2a", 0, 0, 0.3729], ["Mg", "2b", 0.5, 0, 0.0349], ["Mg", "4e", 0.5, 0.1208, 0.6677], ["Rh", "4e", 0.5, 0.1673, 0.2899], ["Cu", "2a", 0, 0, 0.7896]], "relaxed_in": "r²SCAN", "starting_structure": "a calculated one from the Open Quantum Materials Database"}, "values": {"sites": {"Gd": {"isomer_shift_mm_per_s": 0.17, "quadrupole_coupling_mm_per_s": 2.72, "Vzz_1e21_V_per_m2": 6.17, "asymmetry": 0.71, "Vzz_axis": "towards a neighbouring Cu"}}}, "ground_state": {"method": "r²SCAN", "program": "dft", "energy_above_hull_meV_per_atom": 5, "magnetic_order": "ferromagnetic"}, "notes_on_the_results": {"notes": ["No hyperfine field is given, since in our tests at Eu and Gd its contact part was 3 to 8 times the whole measured field."]}, "run_times": {"this_property": ["r²SCAN single point with electric field gradients, 2 runs (9 atoms, spin-polarised): 2.5 min (1,040 k-points) and 7.7 min (2,112 k-points) on 16 vCPUs (Intel Xeon)."]}}